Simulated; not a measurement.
{"formula": "CuGaSiSe4", "space_group": "I-4", "property": "electronic permittivity and Born charges", "method": {"name": "HSE06 perturbation theory, with the ions held, on the structure from r²SCAN", "program": "dft", "known_error": "In our tests of HSE06 on 19 crystals without moments, the electronic permittivity was typically 2% from the measured one, and at worst 35% too low."}, "notes": ["Those differ slightly, which adds to the error of any difference between the runs, and can by itself fail a check.", "The indices and the reflectance, at normal incidence, hold well below the gap and above the vibrations, and the polarisability is by Clausius and Mossotti's relation. A single permittivity is a mean over directions, and the single index and the reflectance follow from the mean electronic permittivity. The principal indices are listed lowest first, and the birefringence is their spread.", "Tensors have x along a and y in the plane of a and b, and a Born tensor is that of the atom at its site's listed position, with a row for each direction of the field.", "The structure's stability wasn't tested in HSE06.", "The remaining notes are on the crystal's structure and ground state.", "r²SCAN puts Cu's and Ag's filled d levels too high, so such a compound's gap is typically 0.6 to 1.1 eV too narrow, and can close."], "structure": {"cell": {"a": 5.63, "c": 10.279}, "sites": [["Cu", "2a", 0, 0, 0], ["Ga", "2b", 0, 0, 0.5], ["Si", "2c", 0, 0.5, 0.25], ["Se", "8g", 0.2454, 0.2527, 0.1344]], "relaxed_in": "r²SCAN", "starting_structure": "a calculated one, made by putting other elements into a structure from the Materials Project or the Crystallography Open Database and relaxing it with the learned potential PET-OMat"}, "values": {"electronic_permittivity": 6.75, "refractive_index": 2.6, "principal_refractive_indices": [2.587, 2.587, 2.619], "birefringence": 0.032, "reflectance_below_the_gap": 0.197, "electronic_polarisability_Å3_per_formula_unit": 25.6, "electronic_permittivity_tensor": [[6.69, 0, 0], [0, 6.69, 0], [0, 0, 6.86]], "born_charges_e": [{"site": "Cu", "mean": 0.83, "tensor": [[0.89, -0.01, 0], [0.01, 0.89, 0], [0, 0, 0.72]]}, {"site": "Ga", "mean": 2.74, "tensor": [[2.73, 0.66, 0], [-0.66, 2.73, 0], [0, 0, 2.75]]}, {"site": "Si", "mean": 2.69, "tensor": [[2.48, -0.49, 0], [0.49, 2.48, 0], [0, 0, 3.11]]}, {"site": "Se", "mean": -1.56, "tensor": [[-1.81, -0.13, 0.66], [-0.05, -1.24, -0.1], [0.68, -0.28, -1.64]]}]}, "ground_state": {"method": "r²SCAN", "program": "dft", "energy_above_hull_meV_per_atom": 8, "magnetic_order": "none"}, "notes_on_the_results": {"notes": ["The field's first k-mesh was too coarse, so HSE06's response is from a finer one."]}, "run_times": {"this_property": ["HSE06 single point (7 atoms, 32 k-points): 15 s on 16 vCPUs (AMD EPYC).", "HSE06 DFPT permittivity and Born charges with their ground state (7 atoms, 32 k-points): 5.7 min on 16 vCPUs (AMD EPYC).", "r²SCAN DFPT permittivity and Born charges with their ground state (7 atoms, 32 k-points): 84 s on 4 vCPUs (AMD EPYC).", "r²SCAN DFPT permittivity and Born charges with their ground state (7 atoms, 5×5×5 k-mesh, further k-points of its own for the field's response): 24 s on 16 vCPUs (AMD EPYC).", "HSE06 DFPT permittivity and Born charges with their ground state (7 atoms, 5×5×5 k-mesh, further k-points of its own for the field's response): 63 s on 32 vCPUs (AMD EPYC).", "Together these used 2.4 vCPU-hours."]}}